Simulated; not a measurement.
{"material": "amorphous SiO₂/largely crystalline HfO₂ with an oxide layer of 50% Ga and 50% Yb", "family": "dipole layers between amorphous silica and largely crystalline hafnia", "design": {"dopant": "Ga", "codopant": "Yb", "share": 50}, "added_cations_1e14_per_cm2": {"Ga": 3.63, "Yb": 3.63}, "method": "Learned potentials made this structure. NEP89 quenched the two films, and PET-MAD relaxed them, and then, with every mass set to 25 u, melted the middle of the stack at 5000 K, held it at 3200 K for 4.5 ps, cooled it to 1400 K in 9 ps and then to 100 K, and relaxed it. r²SCAN in VASP at 420 eV (PAW, Γ point, dipole correction) then relaxed it for up to 12 steps, towards 0.12 eV/Å. Atoms tagged 0 stayed where the potentials put them, and those tagged 2 moved as one body. A threshold shift is the vacuum step of a blank, which is the same stack with a layer of HfO₂, less this stack's. The learned potential is poor for open 4f shells, so it melted Lu in place of Yb, and only the DFT relaxation tells the two apart. There Yb is trivalent, with its 4f electrons held in the core, so their levels are left out of the gap. Our DFT code has no PAW file of Eu, Gd or Yb with 4f in the core, so VASP calculated these cells. The undoped ones are our DFT code's.", "check_against_measurements": "This method missed its check: for six elements, differences between mean shifts were 0.32 V off, where 0.25 was allowed and predicting no change gives 0.44. That supports a large change's direction, and not its size. The other quantities are unchecked. No measured shift was compared for Ga. No measured shift was compared for Yb.", "limits": "There is no silicon channel, gate metal or fixed charge, and the layer was put at the interface by hand. The potentials have no explicit long-range electrostatics. PET-MAD's energies favour large dipoles more than r²SCAN's do, so it probably exaggerates differences between layers. The slab's free faces can set its gap. The melt's height is fixed by an assumed volume for each oxide, which the added thickness mostly repeats.", "note": "This is one small glass. Its step scatters from glass to glass by 0.6 to 1.2 V, depending on the layer, so only the mean of many is a prediction. A state's shares are of its weight inside VASP's PAW spheres, and another division would give other shares.", "zero_of_the_shifts": "The blank only adds HfO₂ to HfO₂, which should shift nothing, yet its vacuum step lies 0.26 ± 0.05 V from that of the stack with no layer, for an unknown cause. So the zero of these shifts is unsure by about that much, and those from the blank were mostly more negative than the measured ones.", "threshold_shift_of_all_cells_V": {"mean": 0.029, "standard_error": 0.077, "cells": 128, "mean_from_the_stack_with_no_layer": 0.294}, "r2SCAN": {"vacuum_step_hafnia_less_silica_eV": -2.044, "slab_gap_eV": 3.813, "highest_filled_state_shares": {"O": 0.93, "Si": 0.01, "Hf": 0.0, "Ga": 0.04, "Yb": 0.03}, "lowest_empty_state_shares": {"O": 0.15, "Si": 0.0, "Hf": 0.85, "Ga": 0.0, "Yb": 0.0}, "threshold_shift_V": -0.341, "largest_force_left_eV_per_angstrom": 0.131, "dopants": {"Ga": {"effective_coordination_number": 4.02, "oxygen_bond_angstrom": 1.864, "share_of_its_oxygens_on_Si": 0.47, "share_of_its_oxygens_on_Hf": 0.53}, "Yb": {"effective_coordination_number": 4.86, "oxygen_bond_angstrom": 2.175, "share_of_its_oxygens_on_Si": 0.38, "share_of_its_oxygens_on_Hf": 0.56}}, "Si_O_Si_bridges": 38, "oxygens_on_one_Si": 20, "O_O_bonds": 0}, "structure_from_the_learned_potentials": {"cell_angstrom": [10.5, 10.5, 29.0], "elements": "O Si Si Si O O O Si O O O Si Si O Si O Si Si Si O Si O O Si O O O Si Si O O O O O Si O O Si O O Si O O O O Si O O Si O O O O Si O Si O O O Si Si O O Si O O O O O O O O Hf O O Hf O O O O Hf O O Hf Hf O Hf O O O Hf O Hf O O O O O Hf O Hf O O O Hf O O Hf O O Hf Hf O O Hf O O O O Hf Hf O O O O Hf O Hf O O Hf O O O Hf O O O Hf O Hf O O Hf Ga Yb O Yb Ga O O O Yb O O O Ga O O Yb O O Ga O", "tags": "11100011111001000110111001011001110001011000001100101011000001110010000121212211121221122211111221212111221211112122221122111122221211222222112111111111111111111111", "positions_angstrom": [[3.601, 3.128, 12.679], [4.014, 4.425, 11.737], [6.742, 6.922, 9.386], [1.159, 3.825, 6.275], [6.919, 7.622, 6.291], [6.469, 1.469, 6.512], [10.326, 4.243, 10.284], [9.969, 4.845, 11.831], [9.083, 9.435, 12.622], [8.239, 1.117, 11.539], [4.189, 8.941, 11.45], [8.874, 3.632, 6.601], [10.361, 4.846, 8.776], [8.137, 7.876, 14.609], [3.841, 4.795, 6.079], [1.033, 4.197, 7.862], [7.846, 0.888, 7.19], [7.2, 1.096, 10.293], [3.458, 10.038, 10.504], [4.77, 3.497, 5.68], [2.905, 3.492, 16.195], [0.068, 0.571, 10.956], [0.665, 9.374, 15.691], [8.081, 8.376, 7.175], [1.217, 0.791, 8.512], [4.195, 5.187, 19.264], [1.856, 8.238, 7.693], [7.874, 9.127, 13.657], [0.732, 10.312, 9.73], [8.982, 2.022, 6.894], [10.392, 9.069, 9.145], [5.592, 4.617, 12.252], [6.162, 7.576, 10.733], [2.59, 1.981, 15.762], [2.26, 1.358, 7.409], [3.602, 4.779, 7.678], [3.718, 9.927, 8.903], [9.543, 0.47, 12.219], [2.317, 4.683, 5.487], [6.562, 2.554, 10.405], [3.606, 1.492, 12.753], [7.567, 8.204, 8.734], [1.594, 2.268, 6.261], [10.159, 4.002, 5.649], [4.715, 6.122, 5.758], [6.066, 3.047, 6.563], [3.1, 5.719, 11.939], [6.203, 10.32, 10.627], [0.318, 7.854, 8.168], [0.245, 6.421, 8.942], [1.923, 9.442, 10.514], [8.157, 9.908, 6.634], [2.3, 0.851, 13.39], [4.162, 3.597, 8.621], [10.104, 1.139, 13.562], [5.83, 8.963, 11.43], [7.372, 3.883, 6.039], [3.384, 2.216, 8.222], [7.768, 0.681, 8.775], [3.17, 9.232, 7.526], [5.41, 7.195, 6.767], [4.041, 3.993, 10.162], [7.395, 5.543, 9.805], [1.248, 8.108, 14.784], [5.585, 6.609, 8.282], [2.811, 0.039, 6.633], [3.642, 0.988, 11.166], [9.612, 7.793, 7.048], [8.996, 4.578, 7.923], [4.389, 8.449, 6.835], [5.712, 3.369, 8.135], [6.446, 8.91, 12.908], [4.102, 0.079, 23.084], [9.42, 8.73, 19.548], [5.575, 0.08, 21.7], [0.436, 8.929, 18.203], [2.81, 8.836, 23.457], [8.095, 7.078, 21.505], [1.741, 0.104, 17.868], [6.888, 8.754, 19.786], [5.957, 0.597, 15.263], [8.098, 3.579, 21.506], [7.124, 7.12, 17.579], [4.103, 3.579, 23.087], [6.687, 5.332, 21.991], [4.193, 9.063, 19.213], [0.444, 5.291, 18.15], [5.57, 7.08, 21.697], [0.004, 1.829, 23.508], [0.003, 8.83, 23.51], [3.01, 0.212, 19.405], [6.952, 5.389, 19.833], [8.225, 3.714, 19.424], [4.131, 1.836, 19.184], [1.576, 1.89, 19.797], [2.849, 0.08, 21.499], [5.25, 8.828, 23.513], [9.686, 7.118, 17.603], [9.354, 3.579, 23.088], [7.613, 10.406, 14.614], [1.436, 5.334, 21.986], [1.677, 8.848, 19.833], [10.434, 1.873, 16.239], [0.277, 4.194, 13.119], [1.44, 1.831, 21.984], [0.319, 7.083, 21.695], [4.41, 7.136, 17.668], [6.69, 1.829, 21.993], [2.384, 4.645, 15.198], [7.41, 1.849, 19.83], [8.741, 6.534, 15.838], [5.778, 8.745, 17.965], [5.574, 3.58, 21.7], [6.847, 10.434, 17.685], [1.439, 8.832, 21.983], [0.324, 0.081, 21.694], [0.001, 5.331, 23.51], [5.248, 5.331, 23.513], [10.15, 4.825, 16.242], [1.046, 0.82, 14.927], [9.352, 7.08, 23.087], [8.101, 0.073, 21.507], [1.714, 5.27, 19.845], [9.501, 5.442, 19.535], [4.492, 3.777, 16.443], [8.073, 0.004, 19.318], [2.847, 3.582, 21.503], [9.357, 0.077, 23.086], [8.061, 5.332, 23.461], [8.063, 1.832, 23.462], [8.286, 7.057, 19.337], [2.807, 5.336, 23.456], [9.953, 3.244, 18.451], [9.772, 0.292, 18.35], [6.688, 8.83, 21.99], [2.843, 7.089, 21.501], [0.322, 3.582, 21.695], [2.811, 1.833, 23.456], [4.1, 7.082, 23.085], [5.251, 1.829, 23.513], [3.101, 7.032, 19.298], [1.606, 7.062, 18.003], [8.061, 8.829, 23.463], [3.095, 3.512, 19.449], [4.329, 7.502, 15.73], [5.869, 4.293, 14.481], [1.496, 8.488, 13.266], [1.751, 7.307, 11.639], [0.738, 5.03, 14.628], [4.895, 1.015, 13.659], [7.372, 3.91, 17.662], [2.611, 7.603, 15.437], [8.639, 3.14, 16.114], [6.727, 2.412, 15.345], [10.448, 6.383, 11.769], [7.811, 4.927, 15.149], [0.484, 1.694, 18.068], [8.436, 4.431, 12.14], [5.132, 9.212, 16.035], [5.652, 5.272, 17.63], [5.403, 6.106, 15.414], [0.162, 6.841, 14.88], [7.038, 4.222, 11.018], [2.071, 3.772, 17.665]]}, "structure_after_r2SCAN": {"cell_angstrom": [10.5, 10.5, 29.0], "elements": "O Si Si Si O O O Si O O O Si Si O Si O Si Si Si O Si O O Si O O O Si Si O O O O O Si O O Si O O Si O O O O Si O O Si O O O O Si O Si O O O Si Si O O Si O O O O O O O O Hf O O Hf O O O O Hf O O Hf Hf O Hf O O O Hf O Hf O O O O O Hf O Hf O O O Hf O O Hf O O Hf Hf O O Hf O O O O Hf Hf O O O O Hf O Hf O O Hf O O O Hf O O O Hf O Hf O O Hf Ga Yb O Yb Ga O O O Yb O O O Ga O O Yb O O Ga O", "tags": "11100011111001000110111001011001110001011000001100101011000001110010000121212211121221122211111221212111221211112122221122111122221211222222112111111111111111111111", "positions_angstrom": [[3.494, 3.192, 12.585], [3.879, 4.5, 11.669], [6.735, 6.933, 9.382], [1.159, 3.825, 6.275], [6.919, 7.622, 6.291], [6.469, 1.469, 6.512], [10.294, 4.228, 10.272], [9.829, 4.758, 11.806], [8.988, 9.524, 12.404], [8.264, 1.295, 11.478], [4.182, 8.994, 11.456], [8.874, 3.632, 6.601], [10.361, 4.846, 8.776], [8.283, 8.111, 14.556], [3.841, 4.795, 6.079], [1.033, 4.197, 7.862], [7.846, 0.888, 7.19], [7.182, 1.109, 10.279], [3.447, 10.063, 10.494], [4.77, 3.497, 5.68], [3.005, 3.652, 15.925], [0.064, 0.646, 10.889], [0.742, 9.423, 15.53], [8.081, 8.376, 7.175], [1.217, 0.791, 8.512], [4.243, 5.405, 18.941], [1.856, 8.238, 7.693], [7.866, 9.252, 13.535], [0.722, 10.334, 9.713], [8.982, 2.022, 6.894], [10.392, 9.069, 9.145], [5.473, 4.731, 12.105], [6.123, 7.572, 10.717], [2.719, 2.122, 15.536], [2.26, 1.358, 7.409], [3.602, 4.779, 7.678], [3.718, 9.927, 8.903], [9.535, 0.555, 12.138], [2.317, 4.683, 5.487], [6.406, 2.507, 10.378], [3.622, 1.564, 12.648], [7.567, 8.204, 8.734], [1.594, 2.268, 6.261], [10.159, 4.002, 5.649], [4.715, 6.122, 5.758], [6.066, 3.047, 6.563], [2.903, 5.76, 11.829], [6.27, 10.3, 10.659], [0.318, 7.854, 8.168], [0.245, 6.421, 8.942], [1.913, 9.479, 10.483], [8.157, 9.908, 6.634], [2.352, 0.827, 13.277], [4.162, 3.597, 8.621], [10.151, 1.125, 13.503], [5.816, 8.958, 11.427], [7.372, 3.883, 6.039], [3.384, 2.216, 8.222], [7.768, 0.681, 8.775], [3.17, 9.232, 7.526], [5.41, 7.195, 6.767], [3.958, 4.037, 10.122], [7.413, 5.557, 9.785], [1.272, 8.206, 14.514], [5.585, 6.609, 8.282], [2.811, 0.039, 6.633], [3.661, 1.04, 11.076], [9.612, 7.793, 7.048], [8.996, 4.578, 7.923], [4.389, 8.449, 6.835], [5.712, 3.369, 8.135], [6.413, 8.863, 12.915], [4.157, 0.308, 22.697], [9.435, 8.969, 19.144], [5.63, 0.31, 21.312], [0.481, 9.128, 17.831], [2.865, 9.066, 23.07], [8.15, 7.308, 21.118], [1.783, 0.306, 17.484], [6.929, 8.991, 19.427], [6.021, 0.798, 15.129], [8.153, 3.809, 21.119], [7.183, 7.33, 17.272], [4.157, 3.809, 22.7], [6.742, 5.562, 21.604], [4.23, 9.277, 18.855], [0.484, 5.493, 17.88], [5.625, 7.31, 21.31], [0.058, 2.059, 23.12], [0.058, 9.06, 23.123], [3.053, 0.416, 19.028], [6.987, 5.595, 19.458], [8.292, 3.939, 19.048], [4.174, 2.034, 18.834], [1.651, 2.087, 19.451], [2.904, 0.31, 21.112], [5.305, 9.058, 23.125], [9.759, 7.255, 17.344], [9.409, 3.809, 22.7], [7.623, 10.597, 14.396], [1.491, 5.564, 21.598], [1.716, 9.086, 19.462], [10.562, 2.127, 15.966], [0.122, 4.099, 13.101], [1.495, 2.061, 21.597], [0.373, 7.312, 21.307], [4.476, 7.329, 17.346], [6.745, 2.059, 21.605], [2.504, 4.773, 14.883], [7.458, 2.079, 19.446], [8.812, 6.634, 15.604], [5.823, 8.924, 17.633], [5.629, 3.81, 21.313], [6.833, 10.666, 17.322], [1.494, 9.062, 21.596], [0.378, 0.311, 21.307], [0.056, 5.561, 23.123], [5.303, 5.56, 23.126], [10.222, 4.959, 16.023], [1.157, 0.903, 14.818], [9.407, 7.31, 22.7], [8.155, 0.303, 21.12], [1.782, 5.498, 19.501], [9.54, 5.658, 19.262], [4.574, 3.954, 16.249], [8.105, 0.232, 18.94], [2.902, 3.812, 21.116], [9.412, 0.307, 22.699], [8.116, 5.562, 23.074], [8.118, 2.062, 23.075], [8.351, 7.269, 18.994], [2.862, 5.565, 23.069], [10.06, 3.472, 18.255], [9.803, 0.535, 18.006], [6.743, 9.06, 21.603], [2.898, 7.319, 21.114], [0.377, 3.812, 21.308], [2.866, 2.062, 23.069], [4.154, 7.311, 22.698], [5.306, 2.059, 23.126], [3.149, 7.247, 18.933], [1.677, 7.274, 17.644], [8.116, 9.059, 23.076], [3.182, 3.729, 19.087], [4.431, 7.665, 15.382], [5.99, 4.464, 14.216], [1.278, 8.601, 12.981], [1.503, 7.291, 11.432], [0.816, 5.119, 14.408], [4.94, 1.168, 13.528], [7.564, 4.224, 17.244], [2.736, 7.752, 14.951], [8.759, 3.306, 15.642], [6.798, 2.605, 15.099], [10.255, 6.318, 11.812], [7.957, 5.103, 14.726], [0.541, 1.94, 17.787], [8.301, 4.284, 12.061], [5.175, 9.388, 15.738], [5.739, 5.474, 17.352], [5.533, 6.262, 15.167], [0.243, 6.921, 14.692], [6.917, 4.188, 10.891], [2.123, 3.977, 17.355]]}, "run_times": ["melt and quench of 2 cells with the learned potential PET-MAD, 64 runs (164 atoms): 2,583 to 5,877 s each on 4 vCPUs (AMD EPYC, Intel Xeon).", "r²SCAN relaxation in VASP, 128 runs (164 atoms): 961 to 6,635 s each on 16 vCPUs (AMD EPYC, Intel Xeon).", "HSE06 single point in VASP, 4 runs (164 atoms): 1,147 to 1,885 s each on 16 vCPUs (AMD EPYC, Intel Xeon)."]}